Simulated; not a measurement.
{"formula": "BiCuS2", "space_group": "Pnma", "property": "point defect", "of": {"defect": "Bi vacancy"}, "method": {"name": "HSE06 supercell at one k-point, with the atoms held where r²SCAN+rVV10 left them after a search in PBEsol, and corrected for its size", "program": "VASP 6.6.1, with our DFT code for the band gap and the permittivities, and pydefect 0.10.1 for the correction", "known_error": "This sort of defect wasn't checked systematically, but donors' levels deeper than 0.1 eV were 0.3 eV from measured ones on average, and anion vacancies' 0.5 eV."}, "notes": ["Charges from +3 to −3 were calculated, in a supercell of 64 atoms whose images lie 9.9 Å apart. There, at one mean-value k-point, away from Γ, VASP relaxed 34 defect structures with PBEsol, and then, with r²SCAN+rVV10, the best at each charge that the defect held. A relaxation stops, often at its first step in the second functional, once it is predicted to gain under 4 meV more in the first or 8 meV in the second, and that gain is counted. One that runs out of steps may have up to 50 meV left. The size correction (after Kumagai and Oba) uses a static permittivity of 17 to 38 by axis.", "Only the nearest neighbours are listed, so longer bonds may be left out.", "The remaining notes are on the crystal's structure and ground state.", "r²SCAN+rVV10 puts Cu's and Ag's filled d levels too high, so such a compound's gap is typically 0.6 to 1.1 eV too narrow, and can close.", "With spin–orbit coupling a gap in r²SCAN+rVV10 is usually too narrow, so it needn't be nearer the real one than the gap without."], "caution": "Some of these results are doubtful; see the notes after them.", "values": {"host_band_gap_eV": 1.3, "stable_charges": null, "transition_levels": [{"charges": "+1/-3", "above_valence_band_eV": null, "below_conduction_band_eV": null}]}, "structure": {"cell": {"a": 6.18, "b": 3.891, "c": 14.362}, "sites": [["Bi", "4c", 0.2323, 0.25, 0.0623], ["Cu", "4c", 0.2443, 0.25, 0.8285], ["S", "4c", 0.1389, 0.25, 0.4011], ["S", "4c", 0.377, 0.25, 0.6804]], "relaxed_in": "r²SCAN+rVV10", "starting_structure": "a measured one from the Crystallography Open Database"}, "ground_state": {"method": "r²SCAN+rVV10", "program": "our DFT code", "energy_above_hull_meV_per_atom": 0, "magnetic_order": "none"}, "notes_on_the_results": {"notes": ["VASP then ran HSE06 on five of the defect's structures and on the perfect cell, with the atoms held. Those are the states that were stable in r²SCAN or might become so, and the hybrid hasn't tested any other charge. The valence-band top is the perfect cell's highest level, moved by r²SCAN's step from its k-point to the true top, and the gap of 1.3 eV is HSE06's by our DFT code. These values leave out spin–orbit coupling, which narrows the ground state's gap by 0.17 eV.", "As the Fermi level rises through the gap, the defect's charge seems to go from +1 to −3. (+1/−3) isn't settled: at a charge of −2, not every starting structure settled in the search for a distortion that traps its hole. Whatever that state's energy, the charges −1 and −3 cross 0.47 eV above the valence-band top and 0.83 eV below the conduction-band bottom. The charge of +1 may not be stable at all, since the state at a charge of −2 may lie lower.", "Counting from the valence-band top, the study from r²SCAN+rVV10's energies, in the same gap, has (+1/−3) unsettled at 0.49 eV.", "At a charge of −3, its 5 nearest S (at first 2.57 to 3.13 Å away) move by up to 0.1 Å outwards and 0.2 Å inwards. At a charge of +1, one S atom nearby moves 2.6 Å, into the empty site, and then has 2 S at 2.12 Å.", "At a charge of +2, HSE06 leaves a force of 1.0 eV/Å, net of any in the perfect cell, on an atom of a localised state that misses being stable by 0.14 eV, so that state might gain up to some tenths of an eV by relaxing.", "At a charge of −1 or above, the vacancy's holes can bond the anions around it in many ways. So further starting structures brought those anions together, or moved one towards the empty site. The most promising new structures, if any, were also relaxed in r²SCAN+rVV10, and count where it finds them clearly lower. A still lower one isn't ruled out. Not every starting structure settled in the search for a distortion that traps a hole at a charge of −3, so a lower state at a charge of −2 may have been missed.", "These further numbers aren't settled. By HSE06's own states, at +2, +1, 0, −1 and −3, (+1/−3) lies 0.52 eV above the valence-band top.", "The study in r²SCAN has these doubts, which the hybrid hasn't tested. With the Fermi level at the conduction-band bottom, Cu on Bi's site and a distant vacancy of Cu together cost 0.7 eV less, so there this vacancy may turn into such a pair."]}, "run_times": {"this_property": ["Our DFT code, r²SCAN single point, 2 runs (16 atoms): 7 s (24 k-points) and 14 s (112 k-points) on 4 vCPUs (AMD EPYC).", "Our DFT code, r²SCAN single point with band energies, 2 runs (16 atoms, 80 k-points): 9 s (bands at 52 k-points) and 12 s (bands at 103 k-points) on 16 vCPUs (AMD EPYC).", "Our DFT code, r²SCAN single point with band energies, 2 runs (16 atoms): 16 s (80 k-points, bands at 22 k-points) and 18 s (64 k-points, bands at 4 k-points) on 4 vCPUs (AMD EPYC).", "Our DFT code, HSE06 single point with band energies (16 atoms, 64 k-points, bands at 5 k-points): 2.5 min on 32 vCPUs (AMD EPYC).", "Our DFT code, r²SCAN DFPT Γ-point phonons, permittivity and Born charges with their ground state (16 atoms, 80 k-points, 288-point k-mesh for the density and further k-points of its own for the field's response): 4.0 min on 16 vCPUs (AMD EPYC).", "pydefect, finite-size charge corrections, 41 runs: 2 to 4 s each on 4 vCPUs, summing to 98 s.", "Its runs, timed or not, include those on the perfect crystal, and the semilocal search for the defect's structures."]}}